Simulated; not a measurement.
{"material": "amorphous Y₀.₈B₀.₂O₁.₅ on GaN", "family": "amorphous insulators on GaN and silicon carbide", "design": {"channel": "GaN", "host": "Y", "guest": "B", "share": 0.2, "nitrogen": 0}, "what": "one cell of amorphous Y₀.₈B₀.₂O₁.₅", "formula": "Y32B8O60", "method": "Quenched from the melt with the learned potential PET-MAD, which also gave the vibrations, and relaxed with its cell in r²SCAN (our DFT code). The gap with vibrations is from one snapshot, so its difference from the gap at rest is noisy. A gap is at Γ. It passes over one filled level for every 20 anions, and up to as many empty ones that are spread over fewer than ten atoms. The optical permittivity is from r²SCAN in VASP.", "check_against_measurements": {"summary": "Barriers for holes were compared with 18 photoemission values from three groups, mostly of simple oxides on GaN. A change of insulator within one group's values was 0.63 eV off, against 1.03 eV for predicting no change, but among the metal oxides alone it was hardly better than predicting no change. Barriers for electrons failed the same check (1.6 eV off, no better than no change), and oxynitrides, the interface's own dipole and the other properties are unchecked.", "properties": {"barrier for holes": {"bar": "missed, with an error in a change of 0.63 eV, where 0.5 was allowed and predicting no change gives 1.03", "least_change_taken_as_resolved": "0.65 eV"}}, "failed": {"barrier for electrons": "an error in a change of 1.63 eV, against a bar of 0.50 and 1.60 for predicting no change"}}, "known_limit": "Against 12 measured cases on GaN and SiC, ten of this method's conduction edges were within about 0.8 eV, as often high as low. MgO's was about 3 eV too low, and that of an oxide of Al and Ti 1.5 eV too high. So a change in the barrier for electrons between insulators was no better than predicting none.", "caveats": ["By our own rule, a cell is partly crystallised if its cations' strongest Bragg peak is over half a perfect crystal's. Glassy ones have 0.15 to 0.4 of it, and some lie between.", "The hybrid's gaps of these glasses can miss those of real films by about 2 eV either way. Silica's is 9.9 eV against a measured 8.9 (Afanas'ev and Stesmans, 2000), and MgO's barriers on GaN are 2.3 eV for holes and 0.1 for electrons, against a measured 1.2 and 2.8 (Supardan and colleagues, 2019)."], "quench_ps": 13.8, "partly_crystallised": false, "density_g_cm3": 4.525, "optical_permittivity_zz": 3.46, "gap_ev": {"r2scan": 4.229, "hse06": 5.247, "dielectric_dependent_pbe0": 6.334, "dielectric_dependent_pbe0_with_vibrations": 6.117}, "cations": {"B": {"anions_around": 3.0, "median_bond_angstrom": 1.383}, "Y": {"anions_around": 6.438, "median_bond_angstrom": 2.314}}, "largest_force_left_ev_angstrom": 0.05, "structure_from_learned_potential": {"lattice_angstrom": [[11.275, 0.0, 0.0], [0.0, 11.275, 0.0], [0.0, 0.0, 11.275]], "sites_fractional": [["O", 0.6123, 0.9451, 0.1761], ["Y", 0.4578, 0.7235, 0.5109], ["O", 0.9839, 0.0653, 0.872], ["O", 0.0547, 0.6158, 0.5393], ["Y", 0.9415, 0.4489, 0.8524], ["Y", 0.3738, 0.9663, 0.6598], ["O", 0.1254, 0.5287, 0.8771], ["Y", 0.4404, 0.1941, 0.813], ["O", 0.5433, 0.4846, 0.281], ["O", 0.0873, 0.4032, 0.3345], ["Y", 0.4631, 0.3118, 0.2114], ["O", 0.8245, 0.9746, 0.2942], ["Y", 0.1939, 0.981, 0.4492], ["O", 0.6053, 0.5688, 0.7809], ["O", 0.6143, 0.7852, 0.8979], ["B", 0.565, 0.2322, 0.0137], ["Y", 0.1655, 0.5225, 0.2153], ["Y", 0.9822, 0.9571, 0.7146], ["O", 0.3043, 0.1895, 0.2167], ["Y", 0.0281, 0.4327, 0.514], ["O", 0.6317, 0.2687, 0.1065], ["O", 0.7834, 0.9208, 0.7819], ["Y", 0.2679, 0.4124, 0.9538], ["B", 0.9057, 0.247, 0.7078], ["O", 0.5077, 0.3846, 0.7627], ["O", 0.8485, 0.5383, 0.7203], ["O", 0.8294, 0.2818, 0.7974], ["O", 0.5607, 0.0681, 0.6569], ["O", 0.4147, 0.7854, 0.03], ["Y", 0.4577, 0.9722, 0.2931], ["Y", 0.0528, 0.8175, 0.2509], ["O", 0.6649, 0.3096, 0.5246], ["B", 0.5074, 0.4621, 0.393], ["O", 0.4504, 0.2767, 0.0035], ["O", 0.0612, 0.0307, 0.2689], ["O", 0.2609, 0.2717, 0.8309], ["O", 0.3937, 0.0324, 0.1061], ["O", 0.1736, 0.0148, 0.6547], ["O", 0.8534, 0.9235, 0.5533], ["Y", 0.7122, 0.8193, 0.2856], ["Y", 0.3785, 0.4236, 0.6051], ["Y", 0.558, 0.937, 0.9921], ["B", 0.2991, 0.7687, 0.294], ["O", 0.5277, 0.534, 0.4908], ["O", 0.5852, 0.8635, 0.4284], ["O", 0.9999, 0.3241, 0.6891], ["Y", 0.7019, 0.4987, 0.6109], ["O", 0.9076, 0.4137, 0.0541], ["Y", 0.4863, 0.6282, 0.1342], ["Y", 0.5147, 0.1789, 0.5006], ["O", 0.2104, 0.6889, 0.3043], ["O", 0.2012, 0.0976, 0.055], ["O", 0.1009, 0.1639, 0.4653], ["O", 0.3711, 0.2183, 0.6289], ["O", 0.4373, 0.362, 0.4149], ["O", 0.3844, 0.0312, 0.4648], ["O", 0.4002, 0.9969, 0.8554], ["Y", 0.0642, 0.7073, 0.9355], ["B", 0.7678, 0.3109, 0.4579], ["O", 0.1133, 0.3659, 0.0872], ["O", 0.8032, 0.2166, 0.3874], ["O", 0.0019, 0.7677, 0.7488], ["B", 0.5246, 0.4886, 0.8242], ["O", 0.9637, 0.2314, 0.1479], ["O", 0.4178, 0.7373, 0.2969], ["Y", 0.0003, 0.0491, 0.0621], ["O", 0.2875, 0.8169, 0.5469], ["B", 0.2995, 0.1094, 0.1228], ["Y", 0.7705, 0.7128, 0.8052], ["O", 0.5991, 0.1453, 0.9328], ["Y", 0.8513, 0.5903, 0.1355], ["O", 0.8779, 0.6358, 0.9485], ["O", 0.2436, 0.7752, 0.8413], ["O", 0.0437, 0.866, 0.4438], ["Y", 0.7876, 0.0987, 0.8616], ["O", 0.729, 0.7042, 0.5945], ["O", 0.0861, 0.8692, 0.0519], ["Y", 0.9107, 0.7365, 0.5089], ["O", 0.8042, 0.0532, 0.0441], ["Y", 0.7265, 0.1201, 0.2114], ["O", 0.6735, 0.6707, 0.1564], ["O", 0.4494, 0.5253, 0.9158], ["O", 0.3599, 0.6091, 0.6639], ["O", 0.5478, 0.151, 0.3071], ["O", 0.0408, 0.6431, 0.1318], ["Y", 0.4448, 0.7133, 0.8306], ["Y", 0.1717, 0.2168, 0.6616], ["Y", 0.271, 0.9155, 0.9822], ["Y", 0.9215, 0.0584, 0.4351], ["O", 0.5005, 0.8185, 0.6712], ["B", 0.9927, 0.3372, 0.0952], ["O", 0.8328, 0.415, 0.4715], ["O", 0.3396, 0.4799, 0.1377], ["O", 0.8969, 0.1412, 0.6498], ["O", 0.8815, 0.7137, 0.3087], ["Y", 0.1829, 0.6958, 0.6609], ["Y", 0.1183, 0.2204, 0.2765], ["O", 0.2006, 0.3957, 0.5855], ["Y", 0.6702, 0.9094, 0.6153], ["O", 0.2674, 0.8858, 0.2791]]}, "structure_after_r2scan": {"lattice_angstrom": [[11.353, 0.032, 0.116], [0.032, 11.296, -0.09], [0.116, -0.09, 11.138]], "sites_fractional": [["O", 0.6141, 0.9452, 0.173], ["Y", 0.4609, 0.7234, 0.506], ["O", 0.9848, 0.062, 0.8719], ["O", 0.0575, 0.6151, 0.5322], ["Y", 0.9411, 0.4508, 0.8536], ["Y", 0.3711, 0.9652, 0.6572], ["O", 0.1251, 0.5259, 0.8793], ["Y", 0.4401, 0.1921, 0.8119], ["O", 0.5442, 0.4842, 0.2765], ["O", 0.0873, 0.4026, 0.3366], ["Y", 0.4607, 0.3124, 0.211], ["O", 0.8315, 0.9751, 0.2829], ["Y", 0.1933, 0.9856, 0.4465], ["O", 0.6082, 0.5623, 0.7843], ["O", 0.6105, 0.785, 0.8935], ["B", 0.5647, 0.2304, 0.0119], ["Y", 0.1643, 0.5226, 0.2174], ["Y", 0.9832, 0.9571, 0.7099], ["O", 0.305, 0.1902, 0.2215], ["Y", 0.0289, 0.4313, 0.5194], ["O", 0.6306, 0.267, 0.105], ["O", 0.7833, 0.92, 0.782], ["Y", 0.2675, 0.412, 0.9548], ["B", 0.9055, 0.2464, 0.7116], ["O", 0.4968, 0.386, 0.7677], ["O", 0.8542, 0.5386, 0.7153], ["O", 0.8292, 0.2843, 0.8027], ["O", 0.557, 0.0686, 0.6574], ["O", 0.4123, 0.7864, 0.0292], ["Y", 0.4583, 0.9703, 0.2925], ["Y", 0.0541, 0.8167, 0.2525], ["O", 0.6629, 0.3115, 0.5285], ["B", 0.5117, 0.4632, 0.3914], ["O", 0.4515, 0.2762, 0.0032], ["O", 0.0636, 0.029, 0.2731], ["O", 0.2591, 0.2657, 0.8366], ["O", 0.3934, 0.0324, 0.1061], ["O", 0.1736, 0.0163, 0.6528], ["O", 0.8479, 0.923, 0.5478], ["Y", 0.7156, 0.8228, 0.2828], ["Y", 0.3788, 0.4256, 0.6061], ["Y", 0.5538, 0.9387, 0.9893], ["B", 0.3004, 0.7701, 0.2914], ["O", 0.5349, 0.5356, 0.4893], ["O", 0.5864, 0.8659, 0.4272], ["O", 0.0012, 0.3201, 0.6929], ["Y", 0.7042, 0.5004, 0.6105], ["O", 0.9099, 0.414, 0.0579], ["Y", 0.4888, 0.6276, 0.1292], ["Y", 0.5159, 0.1791, 0.5004], ["O", 0.2118, 0.6911, 0.3004], ["O", 0.199, 0.0959, 0.0639], ["O", 0.0979, 0.1672, 0.4671], ["O", 0.3709, 0.2215, 0.6284], ["O", 0.4413, 0.3643, 0.4157], ["O", 0.3828, 0.0343, 0.4647], ["O", 0.3968, 0.9961, 0.8553], ["Y", 0.0648, 0.7067, 0.9327], ["B", 0.7667, 0.3071, 0.4615], ["O", 0.1137, 0.3638, 0.0885], ["O", 0.7978, 0.2104, 0.3898], ["O", 0.0022, 0.768, 0.743], ["B", 0.5225, 0.489, 0.8285], ["O", 0.9639, 0.2309, 0.1486], ["O", 0.4184, 0.7381, 0.2949], ["Y", 0.996, 0.0461, 0.0647], ["O", 0.291, 0.8181, 0.539], ["B", 0.2992, 0.1089, 0.1267], ["Y", 0.7712, 0.714, 0.8069], ["O", 0.5985, 0.1418, 0.9298], ["Y", 0.8534, 0.5911, 0.1379], ["O", 0.8795, 0.6353, 0.9482], ["O", 0.2418, 0.7764, 0.8381], ["O", 0.0459, 0.8668, 0.452], ["Y", 0.7886, 0.0993, 0.8608], ["O", 0.7289, 0.7046, 0.5986], ["O", 0.0837, 0.8676, 0.0524], ["Y", 0.9114, 0.7352, 0.5125], ["O", 0.8039, 0.0548, 0.0425], ["Y", 0.7243, 0.1211, 0.2111], ["O", 0.6752, 0.6711, 0.1566], ["O", 0.4491, 0.5322, 0.9222], ["O", 0.3602, 0.6129, 0.6592], ["O", 0.5465, 0.1498, 0.3058], ["O", 0.0419, 0.6428, 0.1315], ["Y", 0.4413, 0.7146, 0.8282], ["Y", 0.174, 0.2179, 0.6635], ["Y", 0.2689, 0.9152, 0.9849], ["Y", 0.9212, 0.057, 0.4322], ["O", 0.4979, 0.8191, 0.6689], ["B", 0.9937, 0.3367, 0.0969], ["O", 0.836, 0.4072, 0.4741], ["O", 0.3386, 0.4778, 0.1409], ["O", 0.8936, 0.1399, 0.6537], ["O", 0.8822, 0.7155, 0.3106], ["Y", 0.1838, 0.6999, 0.6511], ["Y", 0.1177, 0.2205, 0.2745], ["O", 0.2011, 0.3986, 0.5905], ["Y", 0.6681, 0.9085, 0.6178], ["O", 0.2692, 0.887, 0.2758]]}, "run_times": ["r²SCAN and HSE06 on the channel's crystal in our DFT code (4 atoms): 11 s on 16 vCPUs (Intel Xeon).", "melt, quench and vibrations of the glass with PET-MAD, 6 runs (100 atoms): 907 to 968 s each on 4 vCPUs (Intel Xeon).", "r²SCAN relaxation of the glass in our DFT code, 6 runs (100 atoms): 92 to 464 s each on 16 vCPUs (AMD EPYC, Intel Xeon).", "levels of the glass in our DFT code, once with HSE06 and twice with dielectric-dependent PBE0, 6 runs (100 atoms): 196 to 310 s each on 16 vCPUs (AMD EPYC, Intel Xeon).", "melt and quench of the insulator on the channel with PET-MAD, 10 runs (287 atoms): 517 to 1,696 s each on 16 vCPUs (AMD EPYC, Intel Xeon).", "r²SCAN relaxation of the stack in our DFT code, 10 runs (377 atoms): 477 to 1,384 s each on 16 vCPUs (Intel Xeon)."]}